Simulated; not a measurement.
{"formula": "CaY5Al3", "space_group": "P6_3/mcm", "property": "orbital make-up of the electronic states", "method": {"name": "r²SCAN, with Löwdin's projections of the states", "program": "our DFT code", "known_error": "In our tests on 61 crystals, our DFT code and VASP agreed within 0.05 eV on a centre and 1 point on a share nine times in ten, but another choice of orbitals often changes a share by 10 to 60% of itself, and typically moves a centre by 0.1 eV, or by 0.3 for an early metal's d and 0.7 for a metal's p."}, "notes": ["Our DFT code projects the states on free atoms' orbitals, made orthogonal by Löwdin's method, and our own script averages over energy, so counts and shares are approximate.", "A shell's centre is the mean energy of the middle 80% of its filled states, over all its element's atoms, and its marks are the means around their 10% and 90% points. Its count includes its share of the bonds, so a formally empty shell has one too.", "Energies are from the Fermi level, and states are counted down to −17 eV. A shell may have gaps between its marks, so its centre is a mean and needn't be a level. Weight in a distant band can pull a mark far out, and the centre too.", "Densities of states are of both spins, and are converged to about 5%, except beside narrow peaks and in dips. Those at the Fermi level are averaged over about 0.1 eV, so beside a steep edge they take in its tail.", "The rest of the states lies in shells that aren't named, such as most elements' outer s, or in no orbital, as between the atoms. Most metals' empty p shells aren't projected on, so their neighbours' counts and shares take in part of that weight.", "The empty d shell of Ca is projected on for the shares, and not for the counts.", "The d shells of Ca and Y are wide enough to take in part of the neighbours' states, so their weight in the filled states and at the Fermi level can be too high."], "caution": "The crystal's structure or ground state is in some doubt; see the notes after the results.", "values": {"filled_shells": {"Y 4d": {"electrons_per_atom": 2.1, "centre_eV": -1.41, "lower_mark_eV": -4.0, "upper_mark_eV": -0.3}, "Al 3p": {"electrons_per_atom": 2.6, "centre_eV": -1.53, "lower_mark_eV": -3.0, "upper_mark_eV": -0.6}}, "states_at_the_fermi_level_per_eV_per_atom": 0.69, "mean_states_per_eV_per_atom_in_ranges_from_the_fermi_level": {"−1.5 to 0 eV": 0.89, "−0.3 to 0 eV": 0.62, "0 to 0.3 eV": 0.74, "0 to 1.5 eV": 0.81}, "shares_at_the_fermi_level_percent": {"Y 4d": 78, "Al 3p": 12, "Ca 3d": 3, "the rest": 7}, "states_at_the_fermi_level_per_eV_per_atom_of_its_element": {"Ca 3d": 0.21, "Y 4d": 0.97, "Al 3p": 0.25}}, "structure": {"cell": {"a": 9.134, "c": 6.696}, "sites": [["Ca", "2b", 0, 0, 0], ["Y", "4d", "1/3", "2/3", 0], ["Y", "6g", 0.328, 0, 0.25], ["Al", "6g", 0.6593, 0, 0.25]], "relaxed_in": "r²SCAN", "starting_structure": "a calculated one from the Alexandria database"}, "ground_state": {"method": "r²SCAN", "program": "our DFT code", "energy_above_hull_meV_per_atom": 21, "magnetic_order": "antiferromagnetic", "kind_of_order_is_decided_in_this_method": false}, "notes_on_the_results": {"notes": ["Within 1.5 eV of the Fermi level the density of states, per eV and atom and averaged over about 0.1 eV, is highest (1.62) at −0.85 eV. It stays above half of that from −1.58 to −0.68 eV, which reaches beyond those 1.5 eV. Within 1.5 eV of the Fermi level it is lowest (0.34) at −0.35 eV.", "The remaining notes are on the crystal's structure and ground state.", "The magnetic order is undecided, since the lowest states are too close to rank with confidence. DFT often gives a metal weak moments that the real one lacks, so this one's may not be real.", "In its magnetic order, a distortion shifts atoms by up to 0.04 Å, which is averaged out in the structure that is given."]}, "run_times": {"this_property": ["Our DFT code, r²SCAN single point with density of states, 2 runs (36 atoms, 75 k-points, 405-point k-mesh for the density of states, spin-polarised): 3.8 to 4.2 min each on 16 vCPUs (AMD EPYC).", "Of these, the runs added for the analysis of the shells (methods run: r²SCAN) used 61 vCPU-minutes.", "Of these, the runs added for the analysis of the Fermi level (methods run: r²SCAN) used 66 vCPU-minutes.", "A calculation may also rest on runs that weren't added for it."]}}